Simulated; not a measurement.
{"formula": "BeSe", "space_group": "F-43m", "property": "point defect", "of": {"defect": "Cu on Be's site"}, "method": {"name": "r²SCAN supercell at one k-point, searched from several starting structures in PBEsol, corrected for its size, and set against HSE06's band edges", "program": "VASP 6.6.1, with our DFT code for the band edges and the permittivity, and pydefect 0.10.1 for the correction", "known_error": "Twenty-four acceptors' levels were 0.26 eV from measured ones on average, and mostly too deep, and localised holes were up to 0.8 eV too deep; formation energies were 0.5 eV off for Schottky and Frenkel pairs, nearly all in halides, and a like calculation of neutral oxygen vacancies was 0.8 eV off."}, "notes": ["Where Cu has a partly filled d or f shell, its levels are less sure, since r²SCAN misplaces such a shell.", "The remaining notes are on the crystal's structure and ground state.", "The gap in r²SCAN is typically 20 to 30% too narrow, by our tests."], "caution": "Some of these results are doubtful; see the notes after them.", "values": {"host_band_gap_eV": 3.49, "stable_charges": [0, -1], "further_charges_may_be_stable": true, "transition_levels": [{"charges": "0/-1", "above_valence_band_eV": 1.65, "below_conduction_band_eV": 1.84, "kind": "hole localised at the defect"}], "formation_energy_with_fermi_level_at_valence_band_top_eV": {"0": 0.28, "-1": 1.93}, "formation_energy_with_fermi_level_in_mid_gap_eV": 0.19, "growth_for_these_energies": {"favours_the_defect": "most", "chemical_potentials_from_elements_at_0_K_eV": {"Cu": -0.41, "Be": -1.88}, "in_equilibrium_with": ["solid CuSe from our own calculations"]}, "unpaired_electrons": {"0": 1, "-1": 0}, "capture_of_a_carrier": {"charge_before": 0, "captures": "electron", "zero_phonon_line_eV": 1.84, "relaxation_energy_eV": 0.21, "mean_phonon_energy_meV": 61, "huang_rhys_factor": 3.5, "classical_barrier_to_nonradiative_capture_eV": 3.1, "emission_peak_if_radiative_eV": 1.63, "emission_width_at_300_K_eV": 0.3}}, "structure": {"cell": {"a": 5.162}, "sites": [["Be", "4a", 0, 0, 0], ["Se", "4c", 0.25, 0.25, 0.25]], "relaxed_in": "r²SCAN", "starting_structure": "a calculated one from the Materials Project"}, "ground_state": {"method": "r²SCAN", "program": "our DFT code", "energy_above_hull_meV_per_atom": 0, "magnetic_order": "none"}, "notes_on_the_results": {"notes": ["Charges from +3 to −3 were calculated, in a supercell of 54 atoms whose images lie 11.0 Å apart. There, at one mean-value k-point, away from Γ, VASP relaxed 20 defect structures with PBEsol, and then, with r²SCAN, the best at each charge that the defect held. A relaxation stops, often at its first step in the second functional, once it is predicted to gain under 4 meV more in the first or 8 meV in the second, and that gain is counted. One that runs out of steps may have up to 50 meV left. The size correction (after Kumagai and Oba) uses a static permittivity of 7.5.", "Aligned by the mean electrostatic potential, HSE06's valence-band top lies 0.33 eV below r²SCAN's, and its conduction-band bottom 0.04 eV above r²SCAN's, whose gap is 3.12 eV with the supercell's settings. Unless it is said below, a deep level stays put while those edges move, so its depth changes by that edge's shift.", "At the level (0/−1) the hole is localised on a single Cu (one with 4 Se neighbours). Its energy is taken from the orbital that it empties, in the distorted cell with that orbital filled, since r²SCAN would spread it out, and moves with the valence-band top from r²SCAN to HSE06. It isn't known whether the defect can turn positive, since no starting structure put a second hole into the first one's distortion.", "At a charge of −1, it has 4 Se at 2.34 Å, where Be had 4 Se at 2.24 Å. At a charge of 0 the defect has the localised hole. 61% of its orbital is on one Cu, with 23% in all on two Se nearby. The Cu's 4 bonds to Se, of 2.34 Å, lengthen by between 0.00 and 0.04 Å.", "At a charge of 0 the defect can capture an electron from the conduction-band bottom, which frees 1.84 eV. The atoms then move, by 1.0 amu^½ Å in mass-weighted distance, and give 0.21 eV to phonons, so the emission peaks at 1.63 eV. Of that relaxation, 0.09 eV is the correction for the cell's size, mostly for the ions' polarisation beyond it. The motion and its forces are only those within the cell. By the forces that set off that motion, the phonons' mean energy is 61 meV, and so the Huang–Rhys factor is 3.5. That makes the band 0.27 eV wide at half its height in the cold, and 0.30 eV at 300 K. The two states' parabolas cross 3.1 eV up, which is the classical barrier to capture without light. Any error in HSE06's gap passes into these energies. Stiff modes rule the phonons' mean energy, so the Huang–Rhys factor is a lower bound. In our tests in GaN, this method's emission peaks were 0.15 to 0.9 eV too low.", "With the Fermi level less than 1.56 eV below the conduction-band bottom its energy is below zero, so it would form until it had pushed the Fermi level back.", "Only the nearest neighbours are listed, so longer bonds may be left out. HSE06 often makes so wide a gap too narrow, by a few tenths of an eV or, in the widest, by over 2 eV, so levels may lie further from one edge or both than is given, and one just inside the true gap may be missed. The edges' error also passes into the formation energies of charged states, and of those with a shallow or localised carrier."]}, "run_times": {"this_property": ["Our DFT code, r²SCAN single point (2 atoms, 7×7×7 k-mesh): 6 s on 4 vCPUs (Intel Xeon).", "Our DFT code, HSE06 single point with band energies (2 atoms, 5×5×5 k-mesh, bands at 2 k-points): 7 s on 16 vCPUs (Intel Xeon).", "Our DFT code, r²SCAN single point with band energies (2 atoms, 8×8×8 k-mesh, bands at 4 k-points): 5 s on 4 vCPUs (Intel Xeon).", "Our DFT code, r²SCAN DFPT Γ-point phonons, permittivity and Born charges with their ground state (2 atoms, 7×7×7 k-mesh, 7×7×7 k-mesh for the density and further k-points of its own for the field's response): 4 s on 4 vCPUs (AMD EPYC).", "pydefect, finite-size charge corrections, 28 runs: 1 to 3 s each on 4 vCPUs, summing to 61 s.", "Its runs, timed or not, include those on the perfect crystal, and any on an element, but not those behind its hull of competing phases."]}}